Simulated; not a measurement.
{"formula": "Pd5HgAs", "space_group": "P4/mmm", "property": "electron–phonon coupling and superconductivity", "method": {"name": "Harmonic phonons and their coupling to the electrons by linear response in PBEsol, with spin–orbit coupling, and then the isotropic Eliashberg equations, with an assumed μ* of 0.13, the conventional value (arXiv:cond-mat/9604124), which we take at the phonons' root mean square energy", "program": "dft", "known_error": "In our tests on 11 heavy superconductors it gave 0.4 to 3.4 times the measured transition temperatures, and typically 0.8 times."}, "notes": ["The mesh of phonons stands for a supercell 12 Å wide. The electrons' smearing of 0.4 eV, with which the phonons were calculated, can hide a weak charge-density wave. For the sums over the Fermi surface, the phonons and their coupling were interpolated onto a much denser mesh.", "A transition temperature of zero means that none was found down to 0.1 K.", "It's in PBEsol since we don't run r²SCAN's linear response with spin–orbit coupling."], "caution": "Some of these results are doubtful; see the notes after them.", "structure": {"cell": {"a": 4.017, "c": 7.073}, "sites": [["Pd", "1a", 0, 0, 0], ["Pd", "4i", 0, 0.5, 0.292], ["Hg", "1c", 0.5, 0.5, 0], ["As", "1b", 0, 0, 0.5]], "relaxed_in": "r²SCAN", "starting_structure": "a calculated one from the Materials Project"}, "values": {"electron_phonon_coupling_lambda": 0.19, "lambda_by_the_element_that_moves": {"Pd": 0.13, "Hg": 0.03, "As": 0.02}, "three_lowest_branches_share_of_lambda_percent": 27, "most_strongly_coupled_share_of_the_zone_that_gives_half_of_lambda_percent": 45, "superconducting_temperature_K": 0.0, "superconducting_temperature_at_other_mu_star_K": {"0.10": 0, "0.16": 0}, "superconducting_temperature_anisotropic_K": 0.0, "sommerfeld_coefficient_with_phonon_enhancement_mJ_per_K2_per_mol_of_formula_units": 7.2, "states_of_both_spins_at_fermi_level_per_eV_per_atom": 0.37, "plasma_energy_eV": 5.0, "root_mean_square_fermi_speed_1e6_m_per_s": 0.64, "coupling_weighted_logarithmic_mean_phonon_energy_meV": 13, "coupling_weighted_root_mean_square_phonon_energy_meV": 16, "lambda_times_mean_square_phonon_energy_meV2": 45, "phonon_energy_below_which_half_of_lambda_lies_meV": 13, "highest_phonon_energy_meV": 32}, "ground_state": {"method": "r²SCAN", "program": "dft", "energy_above_hull_meV_per_atom": 0, "magnetic_order": "none"}, "notes_on_the_results": {"notes": ["The values aren't for the structure given, but for the one to which it relaxes again in PBEsol without spin–orbit coupling, where its volume is 2.6% smaller.", "With an eighth of the points on the mesh for the Fermi surface, λ comes out within 1%. The full mesh's density of states is within 3% of the converged one. The phonons' own mesh wasn't refined. At q = (0.5, 0, 0), q = (0.5, 0, 0.5), q = (0.5, 0.5, 0) and q = (0.5, 0.5, 0.5) in the reciprocal axes of the cell that is given, where a distortion would double the primitive cell, the phonons are merely interpolated, so an instability there could be missed."]}, "run_times": {"this_property": ["PBEsol single point, 2 runs (7 atoms): 5 s (72 k-points) and 12 s (810 k-points) on 4 vCPUs (AMD EPYC).", "PBEsol relaxation (7 atoms, 384 k-points, 6 steps): 17 s on 4 vCPUs (AMD EPYC).", "PBEsol+SOC DFPT electron–phonon coupling with its ground state, Boltzmann resistivity and Eliashberg equations (7 atoms, 486 k-points, 18-point q-mesh, 9,216-point fine k- and q-mesh): 22 min on 60 vCPUs (Intel Xeon).", "Together these used 22 vCPU-hours."]}}